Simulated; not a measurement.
{"material": "PtSb on 6H-SiC(0001)", "family": "contacts to silicon carbide", "design": {"semiconductor": "6H-SiC", "face": "(0001)", "contact": "PtSb"}, "name": "PtSb on 6H-SiC(0001)", "semiconductor": "6H-SiC", "semiconductor_face": "(0001)", "contact": "PtSb", "contact_structure": "relaxed from COD 1538731", "contact_space_group": "P6_3/mmc", "spin": "none, so any magnetic order is left out", "terminating_element": null, "segregated_element": null, "method": "Periodic cells of alternating semiconductor and contact, each with two interfaces and its own orientation of the contact, which takes the strain. The learned potential PET-MAD chose each cell's endings and arrangement. Our DFT code then relaxed all but the semiconductor's middle in r²SCAN (PAW, 480 eV). A barrier joins r²SCAN's Fermi level to the bulk's HSE06 band edges through the electrostatic potential in that middle, with spin–orbit coupling in the valence edge. It is the named face's, and the interface energy is the mean of that face's and the opposite one's. The interface energy is against the bulk semiconductor and the strained contact, whose strain energy is the learned potential's, at the chemical potentials given, which are in the middle of any range that is left free, and against the pure element for any added atoms. That with no reservoir has each cell at the potentials that favour it least, of those that the two crystals allow. A relaxation has settled once its forces are under 0.12 eV/Å and the next step promises under 0.03 eV, or once they are under 0.35 eV/Å and two steps have gained under 0.03 eV.", "check_against_measurements": {"summary": "This method failed its comparison with measurements on such contacts. Against 8 published barriers of cleanly laid or reacted contacts on bare 6H-SiC, it was 0.39 eV off (root mean square), and 0.18 eV too high on average. Seven more, on oxygen-covered 3C-SiC, were 0.71 eV too low. Over all 15, the difference between two contacts was 0.51 eV off, which is worse than the 0.41 eV of predicting none, and had the right sign in only 12 of 23 pairs that differ by 0.2 eV or more. Most compounds, and interface energies, are unchecked. The calculated gaps are 0.11 to 0.14 eV under the measured ones in Hara's thesis (Kyoto University). So these values are this method's, and aren't known to be a real contact's.", "properties": {}}, "notes": ["on this polar face the barrier is rough, as the potential's slope in the semiconductor's middle is followed in a straight line to the face", "every interface is clean and at 0 K; the search lets the outer 3 to 4 Å of each crystal mix, which for a reactive metal can take up most or all of the contact, as that may be only 11 Å thick", "the search is short and can miss the lowest arrangement, and the barriers have no image lowering or band bending", "the k-mesh is shifted to leave out the zone's centre, so states at a band's very edge aren't sampled; a negative barrier means that the Fermi level lies in the band, and its size is rough", "VASP supplied the band edges' small steps from the k-mesh to the true extrema, and the spin–orbit shift", "the search could add or remove outer atoms, so the element that meets the contact needn't be the one that usually ends this face"], "electron_barrier_eV": 1.44, "hole_barrier_eV": 1.47, "hse06_band_gap_eV": 2.91, "interface_energy_J_per_m2": 0.89, "interface_energy_with_no_reservoir_J_per_m2": 1.68, "values_are": "means over the cells", "cells_without_a_result": 0, "barrier_standard_error_eV": 0.19, "barrier_standard_error_is": "from the 0.27 eV by which such a contact's cells usually scatter", "chemical_potentials_against_the_elements_eV": {"Si": -0.36, "C": -0.36, "Pt": -0.43, "Sb": -0.43}, "cells": [{"contact_face": "(0001)", "contact_strains_percent": [-2.6, -2.6], "area_angstrom2": 57.4, "formula": "C63Pt23Sb16Si70", "electron_barrier_eV": 1.49, "hole_barrier_eV": 1.41, "interface_energy_J_per_m2": 0.92, "rough_electron_barrier_at_the_opposite_face_eV": 0.91, "k_mesh": [4, 4, 1], "largest_force_eV_per_angstrom": 0.089, "relaxation_settled": true, "thickest_mixed_layer_angstrom": 0.0, "contact_atoms": 39, "contact_atoms_over_3.6_angstrom_from_the_semiconductors": 28, "structure_from_the_learned_potential": {"lattice_angstrom": [[-1.538, 7.993, 0.0], [-6.153, -5.329, 0.0], [-1.722, 1.709, 38.825]], "species": ["Pt", "Pt", "Pt", "Pt", "Sb", "Sb", "Sb", "Sb", "Pt", "Pt", "Pt", "Pt", "Pt", "Si", "Si", "Si", "Si", "Si", "Si", "Si", "C", "C", "C", "C", "C", "C", "C", "Si", "Si", "Si", "Si", "Si", "Si", "Si", "C", "C", "C", "C", "C", "C", "C", "Si", "Si", "Si", "Si", "Si", "Si", "Si", "C", "C", "C", "C", "C", "C", "C", "Si", "Si", "Si", "Si", "Si", "Si", "Si", "C", "C", "C", "C", "C", "C", "C", "Si", "Si", "Si", "Si", "Si", "Si", "Si", "C", "C", "C", "C", "C", "C", "C", "Si", "Si", "Si", "Si", "Si", "Si", "Si", "C", "C", "C", "C", "C", "C", "C", "Si", "Si", "Si", "Si", "Si", "Si", "Si", "C", "C", "C", "C", "C", "C", "C", "Si", "Si", "Si", "Si", "Si", "Si", "Si", "C", "C", "C", "C", "C", "C", "C", "Si", "Si", "Si", "Si", "Si", "Si", "Si", "C", "C", "C", "C", "C", "C", "C", "Si", "Si", "Si", "Si", "Si", "Si", "Si", "Pt", "Pt", "Pt", "Pt", "Pt", "Pt", "Sb", "Sb", "Sb", "Sb", "Pt", "Pt", "Pt", "Pt", "Sb", "Sb", "Sb", "Sb", "Pt", "Pt", "Pt", "Pt", "Sb", "Sb", "Sb", "Sb"], "cartesian_positions_angstrom": [[-6.307, -3.414, -17.536], [-7.096, 0.567, -17.444], [-3.24, -0.702, -17.416], [-4.053, 3.249, -17.399], [-4.044, -2.93, -16.182], [-0.905, -0.27, -16.17], [-1.691, 3.622, -16.147], [-4.833, 1.01, -16.047], [-1.564, 2.602, -13.624], [-0.107, -0.075, -13.618], [-6.033, 0.163, -13.611], [-4.48, 2.681, -13.604], [-4.473, -2.589, -13.583], [-6.166, 3.525, -12.27], [-6.145, -1.718, -12.262], [-1.821, 6.035, -12.265], [-2.983, 3.853, -12.26], [-4.286, 0.798, -12.246], [-1.809, 0.705, -12.249], [-2.868, -1.646, -12.223], [-6.15, 3.547, -10.409], [-6.158, -1.766, -10.396], [-4.6, 0.889, -10.396], [-3.071, 3.562, -10.391], [-1.56, 6.211, -10.39], [-1.548, 0.869, -10.382], [-3.073, -1.776, -10.356], [-6.16, 1.762, -9.79], [-6.163, -3.558, -9.783], [-4.612, 4.44, -9.756], [-3.069, 1.783, -9.752], [-4.611, -0.888, -9.752], [-1.543, 4.447, -9.739], [-1.54, -0.893, -9.716], [-6.154, 1.773, -7.896], [-6.154, -3.554, -7.893], [-4.618, 4.437, -7.875], [-3.076, 1.78, -7.871], [-4.618, -0.887, -7.872], [-1.538, 4.439, -7.864], [-1.538, -0.889, -7.848], [-4.618, -2.666, -7.239], [-4.619, 2.662, -7.238], [-7.688, 2.664, -7.236], [-1.536, 2.663, -7.233], [-6.155, 0.002, -7.234], [-3.079, 0.002, -7.228], [-3.079, 5.325, -7.225], [-4.618, -2.664, -5.349], [-6.155, 0.002, -5.346], [-3.079, 0.001, -5.342], [-4.617, 2.664, -5.348], [0.002, 0.0, -5.347], [-1.537, 2.662, -5.346], [-3.079, 5.326, -5.341], [-6.153, -3.554, -4.715], [-1.539, 4.439, -4.715], [-4.617, -0.888, -4.716], [-6.153, 1.777, -4.715], [-1.538, -0.888, -4.717], [-3.078, 1.777, -4.716], [-4.618, 4.44, -4.716], [-6.153, -3.553, -2.831], [-1.538, 4.441, -2.831], [-4.615, -0.888, -2.831], [-6.153, 1.776, -2.831], [-1.538, -0.888, -2.831], [-3.077, 1.776, -2.831], [-4.615, 4.441, -2.831], [-1.538, 0.888, -2.204], [-3.077, 3.553, -2.204], [-6.153, -1.776, -2.204], [-1.538, 6.217, -2.204], [-3.077, -1.776, -2.204], [-4.615, 0.888, -2.204], [-6.153, 3.553, -2.204], [-1.538, 0.888, -0.317], [-3.077, 3.553, -0.317], [-6.153, -1.776, -0.317], [-1.538, 6.217, -0.317], [-3.077, -1.776, -0.317], [-4.615, 0.888, -0.317], [-6.153, 3.553, -0.317], [-4.615, -2.664, 0.314], [-6.153, 0.0, 0.314], [-3.077, 0.0, 0.314], [-4.615, 2.664, 0.314], [0.0, 0.0, 0.314], [-1.538, 2.664, 0.314], [-3.077, 5.329, 0.314], [-4.615, -2.664, 2.206], [-6.153, 0.0, 2.206], [-3.077, 0.0, 2.206], [-4.615, 2.664, 2.206], [0.0, 0.0, 2.206], [-1.538, 2.664, 2.206], [-3.077, 5.329, 2.206], [-1.538, 0.888, 2.831], [-3.077, 3.553, 2.831], [-6.153, -1.776, 2.831], [-1.538, 6.217, 2.831], [-3.077, -1.776, 2.831], [-4.615, 0.888, 2.831], [-6.153, 3.553, 2.831], [-1.542, 0.88, 4.719], [-3.072, 3.55, 4.719], [-6.159, -1.772, 4.719], [-1.538, 6.215, 4.726], [-3.077, -1.775, 4.718], [-4.613, 0.897, 4.715], [-6.152, 3.556, 4.718], [-6.161, -3.554, 5.334], [-1.546, 4.44, 5.364], [-4.617, -0.876, 5.333], [-6.152, 1.78, 5.348], [-1.539, -0.897, 5.359], [-3.073, 1.775, 5.355], [-4.605, 4.441, 5.344], [-6.159, -3.553, 7.21], [-4.623, -0.865, 7.21], [-4.6, 4.445, 7.23], [-6.15, 1.783, 7.238], [-3.069, 1.774, 7.252], [-1.538, -0.9, 7.258], [-1.555, 4.436, 7.268], [-4.615, -2.653, 7.78], [-6.173, 0.003, 7.862], [-7.692, 2.672, 7.86], [-4.607, 2.673, 7.869], [-3.075, -0.007, 7.873], [-1.526, 2.654, 7.892], [-3.084, 5.329, 7.938], [-4.616, -2.627, 9.614], [-6.143, -5.311, 9.745], [-6.211, -0.004, 9.759], [-3.074, -0.021, 9.774], [-4.602, 2.681, 9.769], [-1.502, 2.619, 9.813], [-3.106, 5.326, 9.905], [-4.646, -0.893, 10.315], [-6.16, 1.783, 10.364], [-6.038, -3.548, 10.395], [-3.068, 1.753, 10.416], [-4.729, 4.462, 10.434], [-1.507, -0.843, 10.514], [-1.567, 4.376, 10.519], [-4.655, -3.443, 12.424], [-5.306, -0.772, 12.521], [-5.982, 1.868, 12.654], [-3.316, 1.32, 12.681], [-1.77, 3.741, 12.826], [-1.143, -0.431, 12.839], [-4.182, 3.405, 14.091], [-3.36, -0.94, 14.242], [-0.426, 1.821, 14.313], [-1.232, 5.82, 14.347], [-4.908, 1.032, 15.431], [-4.197, -3.022, 15.664], [-1.929, 3.615, 15.712], [-1.129, -0.382, 15.742], [-2.714, 1.391, 17.068], [-5.71, -1.227, 17.068], [-3.446, 5.39, 17.164], [-6.458, 2.736, 17.06], [-4.966, 0.962, 18.476], [-1.877, 3.606, 18.476], [-4.205, -3.031, 18.527], [-1.12, -0.375, 18.515], [-4.21, 3.194, 19.936], [-1.095, 5.852, 19.92], [-3.448, -0.809, 19.962], [-0.351, 1.823, 19.918]]}, "structure_relaxed_in_r2scan": {"lattice_angstrom": [[-1.538, 7.993, 0.0], [-6.153, -5.329, 0.0], [-1.762, 1.724, 38.858]], "species": ["Pt", "Pt", "Pt", "Pt", "Sb", "Sb", "Sb", "Sb", "Pt", "Pt", "Pt", "Pt", "Pt", "Si", "Si", "Si", "Si", "Si", "Si", "Si", "C", "C", "C", "C", "C", "C", "C", "Si", "Si", "Si", "Si", "Si", "Si", "Si", "C", "C", "C", "C", "C", "C", "C", "Si", "Si", "Si", "Si", "Si", "Si", "Si", "C", "C", "C", "C", "C", "C", "C", "Si", "Si", "Si", "Si", "Si", "Si", "Si", "C", "C", "C", "C", "C", "C", "C", "Si", "Si", "Si", "Si", "Si", "Si", "Si", "C", "C", "C", "C", "C", "C", "C", "Si", "Si", "Si", "Si", "Si", "Si", "Si", "C", "C", "C", "C", "C", "C", "C", "Si", "Si", "Si", "Si", "Si", "Si", "Si", "C", "C", "C", "C", "C", "C", "C", "Si", "Si", "Si", "Si", "Si", "Si", "Si", "C", "C", "C", "C", "C", "C", "C", "Si", "Si", "Si", "Si", "Si", "Si", "Si", "C", "C", "C", "C", "C", "C", "C", "Si", "Si", "Si", "Si", "Si", "Si", "Si", "Pt", "Pt", "Pt", "Pt", "Pt", "Pt", "Sb", "Sb", "Sb", "Sb", "Pt", "Pt", "Pt", "Pt", "Sb", "Sb", "Sb", "Sb", "Pt", "Pt", "Pt", "Pt", "Sb", "Sb", "Sb", "Sb"], "cartesian_positions_angstrom": [[-6.27, -3.496, -17.558], [-7.088, 0.484, -17.45], [-3.232, -0.742, -17.384], [-4.07, 3.205, -17.381], [-4.041, -2.947, -16.167], [-0.874, -0.326, -16.186], [-1.671, 3.523, -16.18], [-4.843, 0.982, -16.061], [-1.506, 2.589, -13.638], [-0.122, -0.073, -13.639], [-6.073, 0.192, -13.586], [-4.47, 2.68, -13.58], [-4.49, -2.545, -13.574], [-6.192, 3.549, -12.297], [-6.153, -1.698, -12.245], [-1.887, 6.048, -12.267], [-2.949, 3.805, -12.256], [-4.282, 0.78, -12.249], [-1.791, 0.733, -12.239], [-2.887, -1.583, -12.228], [-6.155, 3.557, -10.422], [-6.159, -1.749, -10.38], [-4.598, 0.894, -10.391], [-3.075, 3.566, -10.377], [-1.573, 6.216, -10.389], [-1.549, 0.885, -10.369], [-3.073, -1.759, -10.348], [-6.164, 1.77, -9.812], [-6.161, -3.547, -9.786], [-4.618, 4.449, -9.768], [-3.075, 1.791, -9.747], [-4.61, -0.877, -9.746], [-1.548, 4.456, -9.733], [-1.543, -0.881, -9.715], [-6.156, 1.778, -7.902], [-6.151, -3.548, -7.888], [-4.62, 4.442, -7.876], [-3.076, 1.783, -7.864], [-4.616, -0.881, -7.863], [-1.538, 4.444, -7.857], [-1.537, -0.884, -7.843], [-4.616, -2.661, -7.241], [-4.621, 2.666, -7.245], [-7.685, 2.669, -7.242], [-1.535, 2.665, -7.236], [-6.154, 0.009, -7.237], [-3.078, 0.006, -7.227], [-3.081, 5.328, -7.229], [-4.616, -2.662, -5.347], [-6.154, 0.005, -5.345], [-3.078, 0.002, -5.339], [-4.617, 2.665, -5.35], [0.004, 0.003, -5.348], [-1.536, 2.664, -5.345], [-3.078, 5.328, -5.34], [-6.152, -3.552, -4.717], [-1.537, 4.442, -4.717], [-4.617, -0.886, -4.717], [-6.153, 1.779, -4.717], [-1.537, -0.886, -4.718], [-3.077, 1.779, -4.717], [-4.618, 4.441, -4.718], [-6.153, -3.553, -2.831], [-1.538, 4.441, -2.831], [-4.615, -0.888, -2.831], [-6.153, 1.776, -2.831], [-1.538, -0.888, -2.831], [-3.077, 1.776, -2.831], [-4.615, 4.441, -2.831], [-1.538, 0.888, -2.204], [-3.077, 3.553, -2.204], [-6.153, -1.776, -2.204], [-1.538, 6.217, -2.204], [-3.077, -1.776, -2.204], [-4.615, 0.888, -2.204], [-6.153, 3.553, -2.204], [-1.538, 0.888, -0.317], [-3.077, 3.553, -0.317], [-6.153, -1.776, -0.317], [-1.538, 6.217, -0.317], [-3.077, -1.776, -0.317], [-4.615, 0.888, -0.317], [-6.153, 3.553, -0.317], [-4.615, -2.664, 0.314], [-6.153, 0.0, 0.314], [-3.077, 0.0, 0.314], [-4.615, 2.664, 0.314], [0.0, 0.0, 0.314], [-1.538, 2.664, 0.314], [-3.077, 5.329, 0.314], [-4.615, -2.664, 2.206], [-6.153, 0.0, 2.206], [-3.077, 0.0, 2.206], [-4.615, 2.664, 2.206], [0.0, 0.0, 2.206], [-1.538, 2.664, 2.206], [-3.077, 5.329, 2.206], [-1.538, 0.888, 2.831], [-3.077, 3.553, 2.831], [-6.153, -1.776, 2.831], [-1.538, 6.217, 2.831], [-3.077, -1.776, 2.831], [-4.615, 0.888, 2.831], [-6.153, 3.553, 2.831], [-1.539, 0.882, 4.715], [-3.07, 3.55, 4.715], [-6.156, -1.771, 4.716], [-1.535, 6.216, 4.724], [-3.074, -1.775, 4.715], [-4.611, 0.897, 4.71], [-6.148, 3.556, 4.715], [-6.156, -3.554, 5.332], [-1.543, 4.441, 5.362], [-4.614, -0.875, 5.332], [-6.148, 1.78, 5.348], [-1.536, -0.895, 5.358], [-3.07, 1.776, 5.354], [-4.6, 4.441, 5.343], [-6.152, -3.554, 7.198], [-4.616, -0.863, 7.204], [-4.593, 4.444, 7.222], [-6.142, 1.783, 7.235], [-3.063, 1.776, 7.248], [-1.531, -0.897, 7.252], [-1.55, 4.436, 7.265], [-4.608, -2.651, 7.768], [-6.168, 0.003, 7.866], [-7.683, 2.674, 7.857], [-4.6, 2.676, 7.876], [-3.067, -0.006, 7.872], [-1.515, 2.652, 7.889], [-3.081, 5.331, 7.941], [-4.607, -2.615, 9.591], [-6.124, -5.312, 9.736], [-6.2, 0.001, 9.764], [-3.063, -0.015, 9.774], [-4.593, 2.687, 9.774], [-1.49, 2.623, 9.806], [-3.099, 5.336, 9.912], [-4.632, -0.896, 10.298], [-6.147, 1.786, 10.376], [-6.023, -3.544, 10.366], [-3.059, 1.763, 10.402], [-4.731, 4.473, 10.428], [-1.488, -0.831, 10.506], [-1.559, 4.378, 10.515], [-4.678, -3.451, 12.401], [-5.328, -0.791, 12.485], [-5.993, 1.834, 12.678], [-3.325, 1.316, 12.657], [-1.788, 3.744, 12.831], [-1.127, -0.406, 12.829], [-4.188, 3.368, 14.072], [-3.352, -0.933, 14.187], [-0.448, 1.835, 14.308], [-1.279, 5.813, 14.371], [-4.927, 1.008, 15.387], [-4.179, -3.0, 15.58], [-1.987, 3.61, 15.731], [-1.157, -0.342, 15.752], [-2.756, 1.395, 17.083], [-5.709, -1.197, 17.031], [-3.469, 5.403, 17.149], [-6.438, 2.736, 17.029], [-4.98, 0.937, 18.561], [-1.886, 3.597, 18.503], [-4.223, -3.054, 18.532], [-1.142, -0.402, 18.538], [-4.252, 3.158, 19.982], [-1.118, 5.804, 19.961], [-3.496, -0.866, 20.033], [-0.365, 1.758, 19.957]]}}, {"contact_face": "(10-10)", "contact_strains_percent": [-1.8, -3.6], "area_angstrom2": 65.6, "formula": "C64Pt25Sb18Si74", "electron_barrier_eV": 1.39, "hole_barrier_eV": 1.52, "interface_energy_J_per_m2": 0.87, "rough_electron_barrier_at_the_opposite_face_eV": 0.81, "k_mesh": [6, 2, 1], "largest_force_eV_per_angstrom": 0.196, "relaxation_settled": true, "thickest_mixed_layer_angstrom": 0.1, "contact_atoms": 43, "contact_atoms_over_3.6_angstrom_from_the_semiconductors": 24, "structure_from_the_learned_potential": {"lattice_angstrom": [[0.0, 5.329, 0.0], [-12.307, 0.0, 0.0], [-3.475, 1.765, 35.871]], "species": ["Sb", "Sb", "Sb", "Sb", "Sb", "Sb", "Pt", "Pt", "Pt", "Pt", "Pt", "Pt", "Pt", "Si", "Si", "Si", "Si", "Si", "Si", "Si", "Si", "C", "C", "C", "C", "C", "C", "C", "C", "Si", "Si", "Si", "Si", "Si", "Si", "Si", "Si", "C", "C", "C", "C", "C", "C", "C", "C", "Si", "Si", "Si", "Si", "Si", "Si", "Si", "Si", "C", "C", "C", "C", "C", "C", "C", "C", "Si", "Si", "Si", "Si", "Si", "Si", "Si", "Si", "C", "C", "C", "C", "C", "C", "C", "C", "Si", "Si", "Si", "Si", "Si", "Si", "Si", "Si", "C", "C", "C", "C", "C", "C", "C", "C", "Si", "Si", "Si", "Si", "Si", "Si", "Si", "Si", "C", "C", "C", "C", "C", "C", "C", "C", "Si", "Si", "Si", "Si", "Si", "Si", "Si", "Si", "C", "C", "C", "C", "C", "C", "C", "C", "Si", "Si", "Si", "Si", "Si", "Si", "Si", "Si", "C", "C", "C", "C", "C", "C", "C", "C", "Si", "Si", "Si", "Si", "Si", "Si", "Si", "Si", "Si", "Si", "Pt", "Pt", "Pt", "Pt", "Pt", "Pt", "Sb", "Sb", "Sb", "Sb", "Sb", "Sb", "Pt", "Pt", "Pt", "Pt", "Pt", "Pt", "Sb", "Sb", "Sb", "Sb", "Sb", "Sb", "Pt", "Pt", "Pt", "Pt", "Pt", "Pt"], "cartesian_positions_angstrom": [[-10.241, 1.296, -14.186], [-2.073, 1.328, -14.164], [-6.183, 1.142, -14.074], [-8.189, 3.955, -13.06], [-4.106, 3.937, -13.033], [-12.298, 4.138, -13.023], [-2.111, 5.297, -11.872], [-10.182, 5.298, -11.868], [-6.162, 3.546, -11.219], [-1.471, 2.581, -11.161], [-10.846, 2.578, -11.163], [-4.6, 0.696, -10.999], [-7.688, 0.713, -11.01], [-12.311, 1.412, -9.793], [-1.207, 4.5, -9.779], [-11.094, 4.504, -9.78], [-3.253, 2.12, -9.751], [-9.056, 2.12, -9.76], [-6.145, 1.78, -9.688], [-4.454, 4.157, -9.67], [-7.868, 4.172, -9.678], [-12.308, 1.747, -7.909], [-1.54, 4.443, -7.901], [-3.081, 1.783, -7.884], [-9.227, 1.784, -7.89], [-10.767, 4.444, -7.9], [-4.626, 4.437, -7.829], [-7.683, 4.439, -7.834], [-6.154, 1.785, -7.834], [-1.534, 2.659, -7.27], [-10.774, 2.659, -7.273], [-3.07, 0.007, -7.259], [-9.238, 0.009, -7.259], [-6.155, -0.003, -7.222], [-12.307, 5.32, -7.215], [-4.607, 2.662, -7.194], [-7.702, 2.665, -7.199], [-9.236, 0.003, -5.36], [-10.773, 2.664, -5.369], [-6.155, 5.331, -5.338], [-7.694, 2.662, -5.327], [-3.073, 5.331, -5.36], [-4.616, 2.661, -5.324], [-0.001, -0.002, -5.339], [-1.536, 2.664, -5.367], [-10.768, 4.438, -4.719], [-0.0, 1.779, -4.72], [-7.697, 4.445, -4.713], [-9.238, 1.775, -4.717], [-4.612, 4.444, -4.713], [-6.155, 1.774, -4.702], [-1.54, 4.438, -4.718], [-3.07, 1.775, -4.716], [-10.768, 4.441, -2.831], [0.0, 1.776, -2.831], [-7.692, 4.441, -2.831], [-9.23, 1.776, -2.831], [-4.615, 4.441, -2.831], [-6.153, 1.776, -2.831], [-1.538, 4.441, -2.831], [-3.077, 1.776, -2.831], [0.0, 3.553, -2.204], [-1.538, 0.888, -2.204], [-9.23, 3.553, -2.204], [-10.768, 0.888, -2.204], [-6.153, 3.553, -2.204], [-7.692, 0.888, -2.204], [-3.077, 3.553, -2.204], [-4.615, 0.888, -2.204], [0.0, 3.553, -0.317], [-1.538, 0.888, -0.317], [-9.23, 3.553, -0.317], [-10.768, 0.888, -0.317], [-6.153, 3.553, -0.317], [-7.692, 0.888, -0.317], [-3.077, 3.553, -0.317], [-4.615, 0.888, -0.317], [-9.23, 0.0, 0.314], [-10.768, 2.664, 0.314], [-6.153, 5.329, 0.314], [-7.692, 2.664, 0.314], [-3.077, 5.329, 0.314], [-4.615, 2.664, 0.314], [0.0, 0.0, 0.314], [-1.538, 2.664, 0.314], [-9.23, 0.0, 2.206], [-10.768, 2.664, 2.206], [-6.153, 5.329, 2.206], [-7.692, 2.664, 2.206], [-3.077, 5.329, 2.206], [-4.615, 2.664, 2.206], [0.0, 0.0, 2.206], [-1.538, 2.664, 2.206], [0.0, 3.553, 2.831], [-1.538, 0.888, 2.831], [-9.23, 3.553, 2.831], [-10.768, 0.888, 2.831], [-6.153, 3.553, 2.831], [-7.692, 0.888, 2.831], [-3.077, 3.553, 2.831], [-4.615, 0.888, 2.831], [-0.002, 3.558, 4.713], [-1.542, 0.892, 4.723], [-9.225, 3.554, 4.716], [-10.772, 0.891, 4.715], [-6.152, 3.547, 4.723], [-7.689, 0.89, 4.72], [-3.08, 3.555, 4.721], [-4.613, 0.885, 4.726], [-10.766, 4.44, 5.332], [-0.004, 1.785, 5.341], [-7.685, 4.444, 5.345], [-9.232, 1.775, 5.339], [-4.62, 4.436, 5.359], [-6.147, 1.77, 5.359], [-1.541, 4.442, 5.346], [-3.08, 1.784, 5.357], [-10.762, 4.437, 7.212], [-0.005, 1.792, 7.228], [-9.234, 1.768, 7.226], [-1.54, 4.446, 7.234], [-7.679, 4.445, 7.233], [-4.622, 4.433, 7.253], [-3.084, 1.794, 7.254], [-6.146, 1.766, 7.257], [-12.294, 0.013, 7.827], [-7.692, 2.666, 7.83], [-10.768, 2.667, 7.854], [-9.228, 5.313, 7.852], [-3.089, 0.012, 7.853], [-1.541, 2.671, 7.886], [-6.144, 5.319, 7.912], [-4.626, 2.667, 7.919], [-12.276, 0.031, 9.688], [-3.09, 0.025, 9.712], [-7.712, 2.669, 9.694], [-9.235, 5.281, 9.745], [-10.759, 2.663, 9.76], [-1.539, 2.684, 9.818], [-6.133, 5.301, 9.844], [-4.656, 2.661, 9.855], [-1.527, 4.511, 10.295], [-9.217, 1.74, 10.325], [-10.813, 4.424, 10.408], [-12.282, 1.785, 10.431], [-7.696, 4.413, 10.462], [-6.237, 1.76, 10.427], [-3.097, 1.773, 10.458], [-4.541, 4.446, 10.523], [-1.419, 0.0, 12.449], [-9.676, 0.735, 12.533], [-7.544, 1.928, 12.454], [-3.711, 4.359, 12.832], [-11.337, 4.384, 12.831], [-12.01, 1.667, 12.828], [-7.765, 4.595, 12.86], [-3.201, 1.639, 12.839], [-5.541, 2.798, 13.81], [-1.452, 3.204, 14.215], [-9.561, 2.916, 14.207], [-3.547, 0.322, 15.372], [-11.678, 0.337, 15.44], [-7.549, 0.16, 15.444], [-1.416, 4.344, 16.755], [-5.53, 4.463, 16.916], [-9.655, 4.278, 16.791], [-1.49, 1.672, 16.614], [-5.598, 1.822, 16.318], [-9.556, 1.612, 16.61], [-11.698, 2.923, 17.928], [-3.519, 2.99, 17.876], [-7.554, 2.988, 17.939], [-1.444, 0.308, 19.148], [-5.533, 0.397, 19.226], [-9.63, 0.274, 19.151], [-3.488, 4.432, 20.584], [-7.613, 4.339, 20.474], [-11.663, 4.313, 20.448], [-3.467, 1.779, 20.267], [-7.634, 1.688, 20.364], [-11.657, 1.658, 20.326]]}, "structure_relaxed_in_r2scan": {"lattice_angstrom": [[0.0, 5.329, 0.0], [-12.307, 0.0, 0.0], [-3.466, 1.775, 35.838]], "species": ["Sb", "Sb", "Sb", "Sb", "Sb", "Sb", "Pt", "Pt", "Pt", "Pt", "Pt", "Pt", "Pt", "Si", "Si", "Si", "Si", "Si", "Si", "Si", "Si", "C", "C", "C", "C", "C", "C", "C", "C", "Si", "Si", "Si", "Si", "Si", "Si", "Si", "Si", "C", "C", "C", "C", "C", "C", "C", "C", "Si", "Si", "Si", "Si", "Si", "Si", "Si", "Si", "C", "C", "C", "C", "C", "C", "C", "C", "Si", "Si", "Si", "Si", "Si", "Si", "Si", "Si", "C", "C", "C", "C", "C", "C", "C", "C", "Si", "Si", "Si", "Si", "Si", "Si", "Si", "Si", "C", "C", "C", "C", "C", "C", "C", "C", "Si", "Si", "Si", "Si", "Si", "Si", "Si", "Si", "C", "C", "C", "C", "C", "C", "C", "C", "Si", "Si", "Si", "Si", "Si", "Si", "Si", "Si", "C", "C", "C", "C", "C", "C", "C", "C", "Si", "Si", "Si", "Si", "Si", "Si", "Si", "Si", "C", "C", "C", "C", "C", "C", "C", "C", "Si", "Si", "Si", "Si", "Si", "Si", "Si", "Si", "Si", "Si", "Pt", "Pt", "Pt", "Pt", "Pt", "Pt", "Sb", "Sb", "Sb", "Sb", "Sb", "Sb", "Pt", "Pt", "Pt", "Pt", "Pt", "Pt", "Sb", "Sb", "Sb", "Sb", "Sb", "Sb", "Pt", "Pt", "Pt", "Pt", "Pt", "Pt"], "cartesian_positions_angstrom": [[-10.264, 1.291, -14.165], [-2.025, 1.337, -14.118], [-6.176, 1.144, -14.058], [-8.211, 3.954, -13.029], [-4.091, 3.906, -13.004], [-12.293, 4.164, -13.032], [-2.079, 5.294, -11.845], [-10.22, 5.345, -11.84], [-6.167, 3.508, -11.249], [-1.518, 2.578, -11.168], [-10.813, 2.614, -11.158], [-4.605, 0.653, -10.985], [-7.683, 0.704, -10.999], [-12.301, 1.466, -9.808], [-1.192, 4.469, -9.767], [-11.1, 4.504, -9.757], [-3.28, 2.11, -9.747], [-9.041, 2.129, -9.754], [-6.132, 1.785, -9.68], [-4.498, 4.133, -9.654], [-7.833, 4.166, -9.67], [-12.307, 1.754, -7.913], [-1.534, 4.447, -7.897], [-3.084, 1.778, -7.882], [-9.222, 1.782, -7.888], [-10.773, 4.449, -7.889], [-4.634, 4.432, -7.82], [-7.676, 4.438, -7.829], [-6.153, 1.789, -7.825], [-1.539, 2.658, -7.276], [-10.768, 2.658, -7.277], [-3.074, 0.004, -7.265], [-9.234, 0.008, -7.263], [-6.155, 0.002, -7.216], [-12.306, 5.331, -7.214], [-4.607, 2.66, -7.182], [-7.7, 2.665, -7.19], [-9.229, 0.0, -5.36], [-10.771, 2.668, -5.371], [-6.154, 5.337, -5.332], [-7.695, 2.66, -5.32], [-3.077, 5.326, -5.361], [-4.61, 2.659, -5.315], [-0.0, 0.005, -5.338], [-1.537, 2.669, -5.371], [-10.767, 4.441, -4.722], [-0.001, 1.786, -4.721], [-7.693, 4.443, -4.712], [-9.24, 1.772, -4.716], [-4.615, 4.443, -4.712], [-6.154, 1.777, -4.699], [-1.54, 4.442, -4.72], [-3.066, 1.77, -4.716], [-10.768, 4.441, -2.831], [0.0, 1.776, -2.831], [-7.692, 4.441, -2.831], [-9.23, 1.776, -2.831], [-4.615, 4.441, -2.831], [-6.153, 1.776, -2.831], [-1.538, 4.441, -2.831], [-3.077, 1.776, -2.831], [0.0, 3.553, -2.204], [-1.538, 0.888, -2.204], [-9.23, 3.553, -2.204], [-10.768, 0.888, -2.204], [-6.153, 3.553, -2.204], [-7.692, 0.888, -2.204], [-3.077, 3.553, -2.204], [-4.615, 0.888, -2.204], [0.0, 3.553, -0.317], [-1.538, 0.888, -0.317], [-9.23, 3.553, -0.317], [-10.768, 0.888, -0.317], [-6.153, 3.553, -0.317], [-7.692, 0.888, -0.317], [-3.077, 3.553, -0.317], [-4.615, 0.888, -0.317], [-9.23, 0.0, 0.314], [-10.768, 2.664, 0.314], [-6.153, 5.329, 0.314], [-7.692, 2.664, 0.314], [-3.077, 5.329, 0.314], [-4.615, 2.664, 0.314], [0.0, 0.0, 0.314], [-1.538, 2.664, 0.314], [-9.23, 0.0, 2.206], [-10.768, 2.664, 2.206], [-6.153, 5.329, 2.206], [-7.692, 2.664, 2.206], [-3.077, 5.329, 2.206], [-4.615, 2.664, 2.206], [0.0, 0.0, 2.206], [-1.538, 2.664, 2.206], [0.0, 3.553, 2.831], [-1.538, 0.888, 2.831], [-9.23, 3.553, 2.831], [-10.768, 0.888, 2.831], [-6.153, 3.553, 2.831], [-7.692, 0.888, 2.831], [-3.077, 3.553, 2.831], [-4.615, 0.888, 2.831], [-0.007, 3.551, 4.712], [-1.552, 0.893, 4.721], [-9.232, 3.546, 4.716], [-10.771, 0.889, 4.712], [-6.154, 3.544, 4.721], [-7.69, 0.881, 4.718], [-3.082, 3.554, 4.72], [-4.622, 0.881, 4.726], [-10.772, 4.438, 5.331], [-0.008, 1.777, 5.34], [-7.69, 4.435, 5.346], [-9.232, 1.767, 5.343], [-4.623, 4.432, 5.36], [-6.155, 1.768, 5.362], [-1.544, 4.442, 5.346], [-3.09, 1.782, 5.359], [-10.773, 4.421, 7.21], [-0.018, 1.786, 7.226], [-9.242, 1.759, 7.228], [-1.543, 4.442, 7.235], [-7.697, 4.434, 7.236], [-4.629, 4.428, 7.256], [-3.095, 1.789, 7.257], [-6.16, 1.753, 7.262], [-12.298, 0.007, 7.835], [-7.707, 2.656, 7.842], [-10.779, 2.654, 7.856], [-9.244, 5.302, 7.86], [-3.093, 0.005, 7.855], [-1.552, 2.669, 7.89], [-6.157, 5.305, 7.914], [-4.639, 2.66, 7.919], [-12.302, 0.018, 9.703], [-3.094, 0.021, 9.721], [-7.731, 2.664, 9.719], [-9.252, 5.274, 9.75], [-10.785, 2.656, 9.756], [-1.561, 2.676, 9.821], [-6.138, 5.291, 9.848], [-4.664, 2.655, 9.86], [-1.545, 4.495, 10.307], [-9.258, 1.733, 10.32], [-10.824, 4.415, 10.41], [-12.308, 1.779, 10.423], [-7.709, 4.413, 10.473], [-6.239, 1.751, 10.418], [-3.106, 1.769, 10.467], [-4.558, 4.442, 10.51], [-1.426, -0.002, 12.469], [-9.658, 0.773, 12.535], [-7.486, 1.936, 12.444], [-3.801, 4.402, 12.81], [-11.276, 4.391, 12.838], [-12.03, 1.682, 12.822], [-7.771, 4.612, 12.875], [-3.13, 1.674, 12.871], [-5.507, 2.746, 13.809], [-1.399, 3.277, 14.215], [-9.519, 2.932, 14.191], [-3.58, 0.308, 15.357], [-11.622, 0.343, 15.436], [-7.565, 0.114, 15.469], [-1.344, 4.376, 16.787], [-5.521, 4.443, 16.915], [-9.669, 4.305, 16.912], [-1.515, 1.682, 16.455], [-5.628, 1.798, 16.307], [-9.518, 1.639, 16.558], [-11.7, 2.881, 17.918], [-3.495, 2.984, 17.801], [-7.543, 2.978, 17.973], [-1.428, 0.272, 19.15], [-5.49, 0.43, 19.184], [-9.614, 0.303, 19.206], [-3.472, 4.484, 20.606], [-7.549, 4.34, 20.429], [-11.646, 4.302, 20.453], [-3.41, 1.839, 20.167], [-7.586, 1.688, 20.398], [-11.68, 1.654, 20.306]]}}], "notes_on_the_results": {"notes": ["the search could add or remove atoms at the chemical potentials given, as if from a reservoir, and the interface energy includes what that gained; had the two crystals been their only source, with pure elements left over, the same cells would give 1.68 J/m², or less if those elements reacted in turn"]}, "run_times": ["structure search with the learned potential PET-MAD, 2 runs (172 to 181 atoms): 659 to 709 s each on 16 vCPUs (Intel Xeon).", "r²SCAN relaxation in our DFT code, 2 runs (172 to 181 atoms): 149 to 1,075 s each on 16 vCPUs (Intel Xeon).", "r²SCAN single point in our DFT code (172 atoms): 622 s on 16 vCPUs (Intel Xeon).", "r²SCAN single point in our DFT code (181 atoms): 157 s on 16 vCPUs (Intel Xeon)."]}